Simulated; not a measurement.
{"reaction": "MgCl(NH2) → MgCl + NH2", "what": "Loss of NH2 from amidochloromagnesium as a radical, in the gas", "ligands": {"NH2": "amido"}, "about": "Each species is calculated as one uncharged molecule in vacuum, in its lowest form found, whatever its form in a real solid, liquid or vapour. Molecules are chosen to fill series, and some have never been made.", "series": ["Loss of NH2 from MCl(NH2) as a radical, in the gas", "Loss of X from MgClX as a radical, in the gas", "Loss of NH2 from Mg(NH2)Z as a radical, in the gas"], "method": {"program": "The DFT code, in Gaussian basis sets, with all electrons and scalar relativity (X2C).", "structures": "Shapes, conformers and spins were searched with the learned potential OrbMol-v2. The lowest few of each spin were then relaxed in PBE0-D3(BJ), which also gave the harmonic vibrations. That used x2c-TZVPPall on C and H, and the energies' basis on other atoms.", "energies": "Single points on those structures, each with a search for lower electronic states, in x2c-TZVPPall (quadruple zeta from K on) with added diffuse functions, and with no counterpoise correction. Open shells are unrestricted, and so is a singlet where that lowers it. Each species has the spin that is lowest in ωB97M-V, which is the main method. ωB97M(2) is a double hybrid.", "CCSD(T)": "On restricted Hartree–Fock orbitals, in x2c-TZVPPall, plus MP2's change on going to x2c-QZVPPall with added diffuse functions. Hf to Hg instead have cc-pwCVTZ-PP and cc-pwCVQZ-PP, with core potentials. The valence is correlated, with any shells just under it, and the rest is frozen. It isn't extrapolated to a complete basis.", "thermal_terms": "An ideal gas at 1 bar, of rigid rotors with PBE0-D3(BJ)'s unscaled harmonic vibrations. The entropy of modes under about 100 cm⁻¹ is damped by Grimme's formula. Only one conformer counts, so entropies and free energies of floppy molecules are rough. All the methods share these terms, and the spin–orbit shift.", "charges_and_bond_orders": "Intrinsic charges and spin populations come from the DFT code's own form of intrinsic atomic orbitals, and bond orders are Wiberg–Mayer indices in similar orbitals.", "spin_orbit_coupling": "Only degenerate radicals' first-order lowering is counted, from their PBE0 orbitals, or for a free atom from the DFT code's built-in PBE atom."}, "check_against_measurements": "This reaction counts as unchecked, as the check had too few cases like it. On 36 measured main-group bond enthalpies (nearly all to H, halogens or alkyls, and none of them to Ga or In), ωB97M-V is off by a mean of 10 kJ/mol (3.1%), and passes the marks that were set beforehand.", "check_of_the_search": "Of 139 random reactions that were searched again, with 2.5 times the effort and other random starts, 0 of 263 species and 2 of 32 saddles came out over 4 kJ/mol lower. The largest fall in a barrier was 41 kJ/mol (13%). The reaction enthalpies moved by a mean of 0.1 kJ/mol (0.04%). That leaves out 1 whose repeat hadn't ended.", "products_less_reactants": {"enthalpy_at_298_K_kJ_per_mol": {"ωB97M-V": 354.2, "PBE0-D3(BJ)": 327.8, "r²SCAN-D4": 324.8, "ωB97M(2)": 339.2, "CCSD(T)": 347.6}, "agreement": "The 5 values agree on its sign. They span 29 kJ/mol, or 8% of ωB97M-V's.", "its_parts_kJ_per_mol": {"ωB97M-V electronic energy": 364.2, "spin–orbit shift": 0.0, "PBE0-D3(BJ) zero-point energy": -12.9, "heating to 298 K": 3.0}, "PBE0-D3(BJ)_entropy_at_298_K_J_per_mol_K": 139, "ωB97M-V_Gibbs_energy_at_1_bar_kJ_per_mol": {"298 K": 313, "500 K": 284, "700 K": 257}, "D3(BJ)_dispersion's_part_of_PBE0's_value_kJ_per_mol": 2.1}, "the_broken_bond_in_PBE0-D3(BJ)": {"ligand": "NH2", "distances_Å": {"Mg–N": 1.874}, "bond_order": 0.44, "relaxed_force_constant_N_per_m": 288, "ligand's_intrinsic_charge_e": -0.81, "ligand's_Bader_charge_e": -0.84, "electronic_energy_to_part_the_unrelaxed_fragments_kJ_per_mol": 338, "their_relaxation_afterwards_kJ_per_mol": {"the rest": 0, "the ligand": -2}}, "ceilings_on_the_rate": {"method": "A rough ceiling, as no path was searched: the equilibrium constant, times the rate at which the two products would rejoin if every collision of hard spheres 5 Å across did so, and at most kT/h. A barrier to rejoining, a change of spin or the need to line up makes the real rate lower, perhaps by powers of ten. It's the forward rate alone, in the high-pressure limit, so a small molecule at a reactor's pressure can be far slower, and a surface far faster. The rates aren't checked against measurements, and an error of 10 kJ/mol changes one 8-fold at 300 °C. The methods share their entropies, whose error can be tenfold too, and isn't in the spread.", "200 °C": {"log10_of_the_rate_per_s": {"ωB97M-V": -21.8, "PBE0-D3(BJ)": -18.9, "r²SCAN-D4": -18.5, "ωB97M(2)": -20.1, "CCSD(T)": -21.1}, "spread_across_methods_in_powers_of_ten": 3.2, "in_ωB97M-V": {"set_by": "the products' parting", "ΔH_kJ_per_mol": 353, "log10_of_the_prefactor_of_exp(−ΔH/RT)_per_s": 17.2}}, "300 °C": {"log10_of_the_rate_per_s": {"ωB97M-V": -15.0, "PBE0-D3(BJ)": -12.6, "r²SCAN-D4": -12.3, "ωB97M(2)": -13.6, "CCSD(T)": -14.4}, "spread_across_methods_in_powers_of_ten": 2.7, "in_ωB97M-V": {"set_by": "the products' parting", "ΔH_kJ_per_mol": 352, "log10_of_the_prefactor_of_exp(−ΔH/RT)_per_s": 17.1}}, "400 °C": {"log10_of_the_rate_per_s": {"ωB97M-V": -10.3, "PBE0-D3(BJ)": -8.2, "r²SCAN-D4": -8.0, "ωB97M(2)": -9.1, "CCSD(T)": -9.7}, "spread_across_methods_in_powers_of_ten": 2.3, "in_ωB97M-V": {"set_by": "the products' parting", "ΔH_kJ_per_mol": 352, "log10_of_the_prefactor_of_exp(−ΔH/RT)_per_s": 17.0}}}, "species": [{"species": "MgCl(NH2)", "name": "amidochloromagnesium", "formula": "H2ClMgN", "spin": "singlet", "starts_relaxed": {"by the learned potential": 24, "by DFT, until clearly higher": 3}, "in_PBE0-D3(BJ)": {"bonds_to_the_centre": [{"ligand": "Cl", "count": 1, "distances_Å": {"Mg–Cl": 2.183}, "bond_order": 0.37, "relaxed_force_constant_N_per_m": 200, "ligand's_intrinsic_charge_e": -0.81}, {"ligand": "NH2", "count": 1, "distances_Å": {"Mg–N": 1.874}, "bond_order": 0.44, "relaxed_force_constant_N_per_m": 288, "ligand's_intrinsic_charge_e": -0.81}], "angles_degrees": {"Cl–Mg–N": [180]}, "centre's_charge_e": {"intrinsic": 1.62, "Bader": 1.7}, "dipole_moment_D": 2.17, "highest_filled_level_eV": -6.71, "orbital_gap_eV": 5.36, "zero_point_energy_kJ_per_mol": 66.0, "entropy_at_298_K_J_per_mol_K": 289, "strongest_harmonic_infrared_bands_[cm⁻¹,km/mol]": [[120, 40], [131, 57], [273, 96], [534, 73], [760, 151]], "atoms_Å": "Mg 0.000 0.000 0.000; Cl 2.068 -0.363 -0.598; N -1.776 0.311 0.512; H -2.602 0.015 0.017; H -2.084 0.808 1.333"}}, {"species": "MgCl", "name": "magnesium monochloride", "formula": "ClMg", "spin": "doublet", "⟨S²⟩_in_ωB97M-V": 0.751, "starts_relaxed": {"by the learned potential": 8, "by DFT, until clearly higher": 1}, "in_PBE0-D3(BJ)": {"bonds_to_the_centre": [{"ligand": "Cl", "count": 1, "distances_Å": {"Mg–Cl": 2.211}, "bond_order": 0.33, "relaxed_force_constant_N_per_m": 173, "ligand's_intrinsic_charge_e": -0.87}], "centre's_charge_e": {"intrinsic": 0.87, "Bader": 0.87}, "centre's_intrinsic_spin_population": 0.88, "dipole_moment_D": 3.41, "highest_filled_level_eV": -5.79, "orbital_gap_eV": 2.95, "zero_point_energy_kJ_per_mol": 2.7, "entropy_at_298_K_J_per_mol_K": 234, "strongest_harmonic_infrared_bands_[cm⁻¹,km/mol]": [[452, 73]], "atoms_Å": "Mg 0.000 0.000 0.000; Cl 0.024 0.766 2.074"}}, {"species": "NH2", "name": "aminyl radical", "formula": "H2N", "smiles": "[NH2]", "spin": "doublet", "⟨S²⟩_in_ωB97M-V": 0.753}], "run_times": ["search over shapes, conformers and spins, with the learned potential OrbMol-v2, 3 runs (2 to 5 atoms): 13 to 18 s each on 4 vCPUs (AMD EPYC).", "PBE0-D3(BJ) relaxations and vibrations, in the DFT code, 3 runs (2 to 5 atoms): 11 to 62 s each on 4 vCPUs (AMD EPYC).", "single points in four functionals, with PBE0's charges and bond orders, in the DFT code, 3 runs (2 to 5 atoms): 13 to 30 s each on 4 vCPUs (AMD EPYC).", "CCSD(T) in a triple-zeta basis, and MP2 in a quadruple-zeta one, in the DFT code, 3 runs (2 to 5 atoms): 6 to 14 s each on 4 vCPUs (AMD EPYC).", "PBE0-D3(BJ) single points of the two unrelaxed fragments, in the DFT code (2 atoms): 5 s on 4 vCPUs (AMD EPYC)."]}